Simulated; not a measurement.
{"formula": "La3Pt8Ge", "space_group": "R3m", "property": "plasma frequency and Fermi velocity", "method": {"name": "r²SCAN", "program": "The DFT code and BoltzTraP2 26.3.1", "known_error": "In our tests on 28 metals, its plasma frequencies missed the measured ones by 13% in the median and were mostly too high, most of all in the magnets Fe and FeSn, at 1.7 and 2.6 times the measured."}, "notes": ["BoltzTraP2 interpolated the bands from 266 irreducible k-points. The sums over the Fermi surface are at 300 K, without spin–orbit coupling. The plasma frequency is Drude's, unscreened. All electrons are taken to have one mean free path λ, which isn't calculated. Correlations that make electrons heavier are left out."], "values": {"plasma_frequency_eV": 2.87, "rms_fermi_velocity_1e5_m_per_s": 3.73, "resistivity_times_mean_free_path_1e-16_ohm_m2": 23.4, "lowest_plasma_frequency_eV": 2.79, "highest_plasma_frequency_eV": 3.02, "resistivity_times_mean_free_path_along_best_axis_1e-16_ohm_m2": 21.7, "resistivity_times_mean_free_path_along_worst_axis_1e-16_ohm_m2": 24.4}, "structure": {"cell": {"a": 5.535, "c": 27.043}, "sites": [["La", "3a", 0, 0, 0], ["La", "3a", 0, 0, 0.1334], ["La", "3a", 0, 0, 0.5295], ["Pt", "3a", 0, 0, 0.3214], ["Pt", "3a", 0, 0, 0.824], ["Pt", "9b", 0.1615, 0.8385, 0.409], ["Pt", "9b", 0.169, 0.831, 0.9053], ["Ge", "3a", 0, 0, 0.6732]], "relaxed_in": "r²SCAN", "starting_structure": "a calculated one from the Alexandria database"}, "ground_state": {"method": "r²SCAN", "program": "dft", "energy_above_hull_meV_per_atom": 71, "magnetic_order": "none"}, "notes_on_the_results": {"notes": ["The plasma frequency is 2.79 eV in the ab plane and 3.02 along c, with a root mean square of 2.87. On their own k-mesh, these sums have 0.45 states per eV and atom at the Fermi level.", "The resistivity times λ is 24.4 × 10⁻¹⁶ Ω m² in the ab plane and 21.7 along c, with a harmonic mean of 23.4."]}, "run_times": {"this_property": ["r²SCAN single point with band energies (12 atoms, 196 k-points, bands at 42 k-points): 52 s on 4 vCPUs (Intel Xeon).", "r²SCAN single point with band energies, 4 runs (12 atoms, 196 k-points): from 18 s (bands at 98 k-points) to 73 s (bands at 320 k-points) on 16 vCPUs, summing to 2.9 min.", "BoltzTraP2, band interpolation and Boltzmann transport, 3 runs (12 atoms): from 2 s (7 bands, 42 irreducible k-points) to 5 s (8 bands, 266 irreducible k-points) on 4 vCPUs, summing to 9 s.", "Together these used 50 vCPU-minutes."]}}